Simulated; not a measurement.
{"formula": "HoBi2O4Br", "space_group": "P4/mmm", "property": "band gap under pressure", "method": {"name": "r²SCAN, from cells of slightly less and more volume with the shape and atoms relaxed, at 0 K", "program": "our DFT code", "known_error": "In our tests of r²SCAN on nine mostly stiff crystals without moments, the gap's dE/d ln V was on average 1.0 eV from the measured one and its dE/dP 7 meV per GPa, though a soft crystal's error per GPa can be many times that; none of those tests used our PAW files with 4f in the core."}, "notes": ["With 4f held in the core, the band edges are those of the other electrons, and the real crystal may have a 4f level between them.", "The slopes leave out spin–orbit coupling, which can change them.", "The remaining notes are on the crystal's structure and ground state.", "Ho is calculated as trivalent, with its 4f electrons held in the core, so their moment and levels are left out. Its PAW file is pslibrary's, regenerated with an added f projector that was set by agreement with VASP.", "The gap in r²SCAN is typically 20 to 30% too narrow, by our tests.", "With spin–orbit coupling a gap in r²SCAN is usually too narrow, so it needn't be nearer the real one than the gap without.", "The ground state's values with spin–orbit coupling are our DFT code's without it, plus the changes that VASP finds in r²SCAN, since our DFT code can't add it with our PAW files that hold 4f electrons in the core."], "caution": "The crystal's structure or ground state is in some doubt; see the notes after the results.", "values": {"gap_slope_with_pressure_meV_per_GPa": -36.5, "gap_slope_with_log_volume_eV": 2.47, "least_direct_gap_slope_with_log_volume_eV": 1.69, "hydrostatic_bulk_modulus_GPa": 67.6}, "structure": {"cell": {"a": 3.867, "c": 9.248}, "sites": [["Ho", "1a", 0, 0, 0], ["Bi", "2h", 0.5, 0.5, 0.2671], ["O", "4i", 0, 0.5, 0.1473], ["Br", "1b", 0, 0, 0.5]], "relaxed_in": "r²SCAN", "starting_structure": "a measured one from the Crystallography Open Database"}, "ground_state": {"method": "r²SCAN", "program": "our DFT code", "energy_above_hull_meV_per_atom": 0, "band_gap_eV": 1.84, "band_gap_with_spin_orbit_eV": 1.65, "magnetic_order_without_4f_moments": "none"}, "notes_on_the_results": {"notes": ["With 2% less and more volume (steps of 0.02 in ln V), and the shape and atoms relaxed, the pressure changes by +1.42 and −1.28 GPa, which is a bulk modulus of 67.6 GPa. Each 1% of volume changes a by 0.17% and c by 0.66%.", "The r²SCAN gap changes by −51 meV when squeezed and by +48 meV when stretched, so dE/d ln V is 2.47 eV and dE/dP is −36.5 meV per GPa.", "The least direct gap changes by −36 meV when squeezed and by +31 meV when stretched, so its dE/d ln V is 1.69 eV and its dE/dP is −24.9 meV per GPa.", "The remaining notes are on the crystal's structure and ground state.", "The ground state's band edges weren't searched for again with spin–orbit coupling, so its gap with that may be too wide."]}, "run_times": {"this_property": ["Our DFT code, r²SCAN relaxation in a fixed cell, 5 runs (8 atoms, 256 k-points): from 13 s (1 step) to 28 s (4 steps) on 4 vCPUs (AMD EPYC), summing to 1.7 min.", "Our DFT code, r²SCAN single point with band energies, 3 runs (8 atoms, 72 k-points, bands at 24 k-points): 7 to 11 s each on 4 vCPUs (AMD EPYC), summing to 29 s.", "Together these used 8.9 vCPU-minutes."]}}